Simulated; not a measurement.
{"formula": "La3InSn3", "space_group": "C2/m", "property": "plasma frequency and Fermi velocity", "method": {"name": "r²SCAN", "program": "The DFT code and BoltzTraP2 26.3.1", "known_error": "In our tests on 28 metals, its plasma frequencies missed the measured ones by 13% in the median and were mostly too high, most of all in the magnets Fe and FeSn, at 1.7 and 2.6 times the measured."}, "notes": ["BoltzTraP2 interpolated the bands from 1009 irreducible k-points. The sums over the Fermi surface are at 300 K, without spin–orbit coupling. The plasma frequency is Drude's, unscreened. All electrons are taken to have one mean free path λ, which isn't calculated. Correlations that make electrons heavier are left out."], "structure": {"cell": {"a": 12.147, "b": 4.745, "c": 15.67, "beta": 107.25}, "sites": [["La", "4i", 0.013, 0, 0.3766], ["La", "4i", 0.1065, 0, 0.9232], ["La", "4i", 0.2303, 0, 0.2271], ["In", "4i", 0.2725, 0, 0.6217], ["Sn", "4i", 0.3667, 0, 0.4589], ["Sn", "4i", 0.3826, 0, 0.9238], ["Sn", "4i", 0.4971, 0, 0.777]], "relaxed_in": "r²SCAN", "starting_structure": "a calculated one from the Alexandria database"}, "values": {"plasma_frequency_eV": 1.83, "rms_fermi_velocity_1e5_m_per_s": 2.33, "resistivity_times_mean_free_path_1e-16_ohm_m2": 37.3, "lowest_plasma_frequency_eV": 1.57, "highest_plasma_frequency_eV": 2.17, "resistivity_times_mean_free_path_along_best_axis_1e-16_ohm_m2": 26.6, "resistivity_times_mean_free_path_along_worst_axis_1e-16_ohm_m2": 50.3}, "ground_state": {"method": "r²SCAN", "program": "dft", "energy_above_hull_meV_per_atom": 51, "magnetic_order": "none"}, "notes_on_the_results": {"notes": ["The plasma frequency is 2.17 eV at 8° from c, 1.69 at 8° from the normal to the bc plane and 1.57 along b, with a root mean square of 1.83. On their own k-mesh, these sums have 0.72 states per eV and atom at the Fermi level.", "The resistivity times λ is 26.6 × 10⁻¹⁶ Ω m² at 7° from c, 43.7 at 7° from the normal to the bc plane and 50.3 along b, with a harmonic mean of 37.3."]}, "run_times": {"this_property": ["r²SCAN single point with band energies, 7 runs (14 atoms, 120 k-points): from 28 s (bands at 58 k-points) to 1.8 min (bands at 1,009 k-points) on 16 vCPUs (AMD EPYC), summing to 7.8 min.", "BoltzTraP2, band interpolation and Boltzmann transport, 4 runs (14 atoms, 7 bands): from 2 s (58 irreducible k-points) to 5 s (1,009 irreducible k-points) on 4 vCPUs (AMD EPYC), summing to 12 s.", "Together these used 2.1 vCPU-hours."]}}